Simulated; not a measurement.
{"formula": "LaCo2BP", "space_group": "I4mm", "property": "orbital make-up of the electronic states", "method": {"name": "r²SCAN, with Löwdin's projections of the states", "program": "our DFT code", "known_error": "In our tests on 61 crystals, our DFT code and VASP agreed within 0.05 eV on a centre and 1 point on a share nine times in ten, but another choice of orbitals often changes a share by 10 to 60% of itself, and typically moves a centre by 0.1 eV, or by 0.3 for an early metal's d and 0.7 for a metal's p."}, "notes": ["Our DFT code projects the states on free atoms' orbitals, made orthogonal by Löwdin's method, and our own script averages over energy, so counts and shares are approximate.", "A shell's centre is the mean energy of the middle 80% of its filled states, over all its element's atoms, and its marks are the means around their 10% and 90% points. Its count includes its share of the bonds, so a formally empty shell has one too.", "Energies are from the Fermi level, and states are counted down to −12 eV, or −17 for La 5d, B 2p and P 3p. A shell may have gaps between its marks, so its centre is a mean and needn't be a level. Weight in a distant band can pull a mark far out, and the centre too.", "Densities of states are of both spins, and are converged to about 5%, except beside narrow peaks and in dips. Those at the Fermi level are averaged over about 0.1 eV, so beside a steep edge they take in its tail.", "The rest of the states lies in shells that aren't named, such as most elements' outer s, or in no orbital, as between the atoms. Most metals' empty p shells aren't projected on, so their neighbours' counts and shares take in part of that weight.", "The d shell of La is wide enough to take in part of the neighbours' states, so its weight in the filled states and at the Fermi level can be too high.", "The f shell of La is empty in the free atom, so its count is mixed in from other states, and its weight in the filled states and at the Fermi level depends much on the projection.", "The remaining notes are on the crystal's structure and ground state.", "r²SCAN puts the magnetic metals Cr, Fe and Co too low in energy beside many of their compounds, so one that has been made can seem unstable, most of all where that element is among its competing phases."], "values": {"filled_shells": {"La 5d": {"electrons_per_atom": 2.2, "centre_eV": -3.04, "lower_mark_eV": null, "upper_mark_eV": -0.3}, "La 4f": {"electrons_per_atom": 0.2, "centre_eV": -2.05, "lower_mark_eV": -5.6, "upper_mark_eV": -0.2}, "Co 3d": {"electrons_per_atom": 7.9, "centre_eV": -2.42, "lower_mark_eV": -4.7, "upper_mark_eV": -0.9}, "B 2p": {"electrons_per_atom": 2.5, "centre_eV": -3.53, "lower_mark_eV": -5.8, "upper_mark_eV": -2.0}, "P 3p": {"electrons_per_atom": 3.6, "centre_eV": -4.55, "lower_mark_eV": -6.2, "upper_mark_eV": -1.9}}, "states_at_the_fermi_level_per_eV_per_atom": 0.7, "mean_states_per_eV_per_atom_in_ranges_from_the_fermi_level": {"−1.5 to 0 eV": 0.7, "−0.3 to 0 eV": 0.59, "0 to 0.3 eV": 0.56, "0 to 1.5 eV": 0.66}, "shares_at_the_fermi_level_percent": {"Co 3d": 50, "La 5d": 27, "P 3p": 10, "La 4f": 3, "B 2p": 3, "the rest": 7}, "states_at_the_fermi_level_per_eV_per_atom_of_its_element": {"La 5d": 0.94, "La 4f": 0.12, "Co 3d": 0.86, "B 2p": 0.1, "P 3p": 0.35}}, "structure": {"cell": {"a": 3.646, "c": 10.89}, "sites": [["La", "2a", 0, 0, 0], ["Co", "4b", 0, 0.5, 0.2396], ["B", "2a", 0, 0, 0.6673], ["P", "2a", 0, 0, 0.3506]], "relaxed_in": "r²SCAN", "starting_structure": "a calculated one from the Open Quantum Materials Database"}, "ground_state": {"method": "r²SCAN", "program": "our DFT code", "energy_above_hull_meV_per_atom": 131, "magnetic_order": "none"}, "notes_on_the_results": {"notes": ["Part of La 5d lies far down, among the s bands, which pull its lower mark down to −8.7 eV, so that isn't given as a value.", "Within 1.5 eV of the Fermi level the density of states, per eV and atom and averaged over about 0.1 eV, is highest (1.31) at the lower end of that range. Within 1.5 eV of the Fermi level it is lowest (0.40) at −0.50 eV."]}, "run_times": {"this_property": ["Our DFT code, r²SCAN single point with density of states (5 atoms, 10×10×10 k-mesh, 19×19×19 k-mesh for the density of states): 53 s on 4 vCPUs (AMD EPYC)."]}}